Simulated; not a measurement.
{"formula": "Na3CaB5O10", "space_group": "P-1", "property": "refractive index and optical absorption", "method": {"name": "r²SCAN by independent particles, moved to HSE06's gap, without excitons, local fields, phonons or spin–orbit coupling", "program": "dft", "known_error": "In our tests on 54 crystals with direct gaps over 1.2 eV, it missed the refractive index measured below the gap by 3% on average, while Abbe numbers were about a quarter too high, and absorption near the edge was often only half the measured."}, "notes": ["The onsets share the error of HSE06's gap. In our tests on 19 crystals other than halides to which it gave over 6 eV, HSE06 missed the measured gap, mostly an edge of absorption, by 0.65 eV on average, and was usually too narrow.", "The remaining notes are on the crystal's structure and ground state.", "The gap in r²SCAN is typically 20 to 30% too narrow, by our tests."], "structure": {"cell": {"a": 7.297, "b": 7.541, "c": 9.712, "alpha": 69.72, "beta": 80.8, "gamma": 61.25}, "sites": [["Na", "2i", 0.0283, 0.2349, 0.2498], ["Na", "2i", 0.2887, 0.7216, 0.4496], ["Na", "2i", 0.4518, 0.7069, 0.8261], ["Ca", "2i", 0.0384, 0.749, 0.1165], ["B", "2i", 0.2165, 0.0579, 0.6003], ["B", "2i", 0.2648, 0.3677, 0.4395], ["B", "2i", 0.3161, 0.3887, 0.913], ["B", "2i", 0.3465, 0.8947, 0.1288], ["B", "2i", 0.3473, 0.2354, 0.7102], ["O", "2i", 0.1419, 0.0069, 0.0994], ["O", "2i", 0.2013, 0.2108, 0.4616], ["O", "2i", 0.1995, 0.8853, 0.6189], ["O", "2i", 0.2176, 0.5439, 0.9721], ["O", "2i", 0.2255, 0.3697, 0.8068], ["O", "2i", 0.2511, 0.0997, 0.7217], ["O", "2i", 0.259, 0.505, 0.3075], ["O", "2i", 0.3388, 0.3742, 0.5602], ["O", "2i", 0.4322, 0.8969, 0.244], ["O", "2i", 0.4756, 0.7599, 0.0467]], "relaxed_in": "r²SCAN", "starting_structure": "a calculated one from the Materials Project"}, "values": {"refractive_index_at_long_wavelengths": 1.54, "electronic_permittivity": 2.37, "refractive_index_at_589_nm": 1.55, "refractive_index_at_589_nm_by_polarisation": {"at 36° from a": 1.53, "at 49° from b": 1.55, "at 32° from c": 1.58}, "birefringence_at_long_wavelengths": 0.048, "birefringence_at_589_nm": 0.049, "abbe_number": 70, "onset_of_direct_absorption_at_1_per_μm_eV": 6.83, "onset_above_band_gap_eV": 0.59, "onset_of_direct_absorption_at_10_per_μm_eV": 8.22, "direct_absorption_at_589_nm_per_μm": 0, "efficiency_of_an_ideal_solar_cell_0.5_μm_thick_by_direct_absorption_percent": 0.0}, "ground_state": {"method": "r²SCAN", "program": "dft", "energy_above_hull_meV_per_atom": 3, "magnetic_order": "none"}, "notes_on_the_results": {"notes": ["Every transition is moved up by 1.17 eV, which makes the least direct gap 6.35 eV, as in HSE06. The band gap in HSE06 is 6.24 eV, and without phonons nothing is absorbed between the two.", "The transition across r²SCAN's least direct gap, at Γ, is weak: its Kane energy 2|p|²/m is 0.27 eV, as a mean over polarisations. The first transition at that point whose mean Kane energy is 1 eV or more lies 2.44 eV higher.", "Direct absorption that is under 1 per μm, but can still matter in a thick piece, begins at the least direct gap of 6.35 eV.", "Some polarisation reaches 1 per μm at 6.45 eV, and at 7.03 eV all of them do, a spread of 0.58 eV. The first polarisation lies at 30° from c and the last at 34° from b, 69° apart.", "Up to 13 eV, the mean ε₂, smoothed, has a peak of 2.5 at 9.7 eV."]}, "run_times": {"this_property": ["HSE06 single point with band energies (38 atoms, 18 k-points, bands at 6 k-points): 41 s on 16 vCPUs (AMD EPYC).", "r²SCAN single point with independent-particle optics, 2 runs (38 atoms, 48 k-points): 21 s (1 k-point for the optics, 76 empty bands) and 7.7 min (111 empty bands) on 16 vCPUs (AMD EPYC).", "Together these used 2.3 vCPU-hours."]}}